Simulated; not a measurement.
{"property": "hyperfine couplings of a paramagnetic defect, as ESR and ENDOR would see them", "host": "anatase TiO₂", "formula": "TiO2", "defect": "Mg on a site of Ti next to an interstitial H", "symbol": "Mg_Ti–H_i", "charge": 0, "spin_S": "1/2", "method": "Every coupling is calculated by DFT, and not measured, in the plane-wave PAW program VASP 6.6.1 (a patched build), with the tensors as in Szász, Hornos, Marsman and Gali (Phys. Rev. B 88, 075202). Each is under its method's name: the screened hybrid HSE06; DD-PBE0, an unscreened hybrid with a share of 1/ε∞ = 0.166 of exact exchange (with ε∞ from r²SCAN in our DFT code); the meta-GGA r²SCAN; or the GGA PBEsol. With less exact exchange a trapped carrier tends to spread further. The cell has 162 sites, on r²SCAN's lattice from our DFT code, with the Γ point alone, a cutoff of 405 eV and the PAW files H, Mg_pv, O and Ti_sv. The starting structure and the spin came from an earlier search over sites, shapes and spins, in r²SCAN and HSE06 in our DFT code. HSE06 relaxed it at that spin, aiming at forces under 0.05 eV/Å. Each method was then made self-consistent at that one structure and spin, from HSE06's orbitals. The contact term includes VASP's perturbative term for the core's polarisation at O and Ti, which VASP finds with a GGA's potential in every method. It leaves out the frozen core's polarisation at Mg. The calculation is scalar-relativistic, with no spin–orbit coupling, and so has no g shift and no orbital term. It has no vibrations either. Nuclear spins, moments and abundances are from EasySpin's table, after Stone (IAEA INDC(NDS)-0658 and 0650).", "lab_check": "For nuclei other than transition-metal guests' own, the method passed its check against 73 measured couplings of 45 centres: HSE06's median error in a coupling's size was 7%, with 65 within 30%. DD-PBE0's was 7%, r²SCAN's 10% and PBEsol's 19%. HSE06's median error in 16 measured quadrupole couplings' sizes was 8%, and 58 of 71 centres had the point group of their source's model. Signs weren't checked, and many of the measured values were read from abstracts or from others' tables. Another 8 measured centres have no finished calculation.", "known_error": "In tests in HSE06 on a few centres, the largest coupling of the atom with the most spin changed by up to 7% in a cell twice as large (5 centres, in SiC, AlN, Si₃N₄ and HfO₂), by up to 3% with a higher cutoff and finer grids (9 centres), and by under 1% when relaxed further (10). In the first two of those tests, weaker couplings changed by up to 11% and 6%. All of those were at the Γ point. For five more centres in smaller cells of InGaZnO₄, In₂O₃ and ZnO, three of them at a mean-value point, the higher cutoff and finer grids changed none by over 4%. In narrower gaps the spin reaches further, and the errors are larger: for Se⁺ in Si, in PBEsol, 512 sites on a mesh changed the nearest Si's coupling by about 20%, and a weaker one by over a factor of two. Each PAW file was tested on a few small radicals or free ions, against all-electron X2C in PySCF in the same functional, with the coupling's operator by our own code. Each isotope below has VASP's error in a for the worst test with s-like spin, and for the worst with pure p or d spin, whose a comes from polarisation alone, where there was such a test. Those errors are percentages of the all-electron HSE06 value, and a positive one lies on the side away from zero. With p or d spin, much of r²SCAN's and PBEsol's difference from HSE06 in a is this error in the core's treatment, so b and the atoms' spins compare the functionals more fairly. The field gradients weren't tested in that way. Quadrupole couplings of B, Zn, Ga, Ge and In may be somewhat off. Searching 61 defects again, with three times the random moves, found a lower state at 7 of their 183 stable charges (4%).", "definitions": "Couplings are for H = S·A·I, with the state's whole spin S, and include the sign of the isotope's magnetic moment. The isotropic part a is the contact term. The axial part b is half of the dipolar principal value of largest size, so an axial tensor has a + 2b along its axis and a − b across it. At g = 2, 28.0 MHz splits a line by 1 mT. Vzz is the electric field gradient's principal value of largest size, and η is |Vxx − Vyy|/|Vzz|. In the methods other than HSE06, b and Vzz are from the principal values whose axes lie nearest to HSE06's. An atom's spin is the net spin, in electrons, of all the space that is nearer to it than to any other atom, so a vacancy's is shared among its neighbours. The parts by angular momentum are those within its PAW sphere, which misses much of a diffuse orbital and can take in some of a neighbour's. Places are in Å from the defect's middle. They and the axes are in the Cartesian frame of the primitive cell below. A small v is a vacancy.", "notes": ["In the search this charge was never the lowest, at any Fermi level in the gap, so it would be seen only out of equilibrium, as after light or irradiation."], "structure_in_HSE06": {"in_words": "One H lies between the sites, with 1 O at 0.97 Å. One Mg lies on a 6-fold site of Ti, with 6 O at 2.04 to 2.18 Å and 1 H at 2.55 Å. Those two atoms are 2.55 Å apart.", "atoms_as_element_x_y_z_spin": ["H -0.61 0.00 1.12 0.00", "Mg 0.61 0.00 -1.12 0.00", "O 0.35 0.00 0.98 0.00", "O 2.59 0.00 -1.62 0.00", "O 0.64 1.98 -0.64 0.00", "O -1.37 0.00 -1.62 0.00", "O 0.64 -1.98 -0.65 0.00", "O -1.27 -1.93 1.69 0.00", "O -1.28 1.93 1.70 0.00", "O 0.61 0.00 -3.30 0.89", "Ti 0.64 2.05 1.26 0.00", "Ti 0.65 -2.05 1.26 0.00", "O -3.08 0.00 0.84 0.00"]}, "spin_on_all_atoms_by_element": {"HSE06": {"H": 0.0, "Mg": 0.0, "O": 1.06, "Ti": -0.06}, "DD-PBE0": {"H": 0.0, "Mg": 0.0, "O": 1.06, "Ti": -0.06}, "r²SCAN": {"H": 0.0, "Mg": 0.0, "O": 1.06, "Ti": -0.06}, "PBEsol": {"H": 0.0, "Mg": 0.0, "O": 1.06, "Ti": -0.06}}, "isotopes": {"²⁵Mg": {"I": "5/2", "γ/2π_MHz/T": -2.608, "Q_barn": 0.199, "natural_abundance_percent": 10.0, "tests_on_radicals": {"with s-like spin": {"all_electron_a_in_HSE06_MHz": -177, "VASP's_error_percent": {"HSE06": 0, "r²SCAN": -6, "PBEsol": 0}}, "VASP's_error_in_b_in_HSE06_percent": 1}}, "¹H": {"I": "1/2", "γ/2π_MHz/T": 42.577, "natural_abundance_percent": 99.9885, "tests_on_radicals": {"with s-like spin": {"all_electron_a_in_HSE06_MHz": 1440, "VASP's_error_percent": {"HSE06": 0, "r²SCAN": 1, "PBEsol": 0}}}}, "¹⁷O": {"I": "5/2", "γ/2π_MHz/T": -5.774, "Q_barn": -0.0256, "natural_abundance_percent": 0.038, "tests_on_radicals": {"with s-like spin": {"all_electron_a_in_HSE06_MHz": -275, "VASP's_error_percent": {"HSE06": 3, "r²SCAN": 15, "PBEsol": 6}}, "with pure p spin": {"all_electron_a_in_HSE06_MHz": -58.8, "VASP's_error_percent": {"HSE06": 5, "r²SCAN": 69, "PBEsol": 19}}, "VASP's_error_in_b_in_HSE06_percent": 2}}, "⁴⁷Ti": {"I": "5/2", "γ/2π_MHz/T": -2.404, "Q_barn": 0.302, "natural_abundance_percent": 7.44, "tests_on_radicals": {"with pure d spin": {"all_electron_a_in_HSE06_MHz": 54.8, "VASP's_error_percent": {"HSE06": 21, "r²SCAN": -7}}, "with s-like spin": {"all_electron_a_in_HSE06_MHz": -40.1, "VASP's_error_percent": {"HSE06": -18, "r²SCAN": 28, "PBEsol": -20}}, "VASP's_error_in_b_in_HSE06_percent": 6}}}, "about_the_shells": "No symmetry was imposed on the runs. The approximate point group has those of the crystal's operations that keep the nearby atoms within 0.07 Å (0.2 Å in a flexible network, if its bonds match), and the main spins and their couplings within 15%, in HSE06 or on a mesh if one was run. Spins and tensors are averaged over it, since the supercell and its k-point often have less symmetry than the defect. Where they split like nuclei by more than that, the group found is too low. A shell is the nuclei of one element that lie about as far from the defect's middle and whose principal values match within about 5% of the largest, by symmetry or by chance. Its values are their mean, and its place, neighbours and axis are those of one of them. Only the defect's own atoms, those with the most spin and the most strongly coupled are given, and none that lies nearly as close to the defect's image in the next cell. The values are for one frozen structure, whose spin can be gathered on fewer atoms than ESR finds. A real centre that hops or tunnels between like distortions shows their average, and one on another of the host's sites may differ.", "approximate_point_group": "Cs", "shells": [{"nucleus": "²⁵Mg", "count": 1, "role": "the defect's own", "place_Å": "0.61 0.00 -1.12", "from_the_nearest_atom_with_the_most_spin_Å": 2.18, "neighbours": "6 O at 2.04 to 2.18 Å", "spin_on_each_atom": {"HSE06": -0.002, "DD-PBE0": -0.001, "r²SCAN": -0.002, "PBEsol": -0.001}, "spin_in_its_sphere_in_HSE06": {"s": -0.001, "p": -0.001}, "isotropic_a_MHz": {"HSE06": 1.47, "DD-PBE0": 1.44, "r²SCAN": 1.46, "PBEsol": 1.47}, "axial_b_MHz": {"HSE06": -0.26, "DD-PBE0": -0.26, "r²SCAN": -0.22, "PBEsol": -0.22}, "principal_values_in_HSE06_MHz": [1.75, 1.71, 0.95], "axis_of_b_in_HSE06": "0.00 0.00 1.00", "quadrupole_coupling_eQVzz/h_MHz": {"HSE06": 4.97, "DD-PBE0": 4.66, "r²SCAN": 4.74, "PBEsol": 3.68}, "η_in_HSE06": 0.03}, {"nucleus": "¹H", "count": 1, "role": "the defect's own", "place_Å": "-0.61 0.00 1.12", "from_the_nearest_atom_with_the_most_spin_Å": 4.58, "neighbours": "1 O at 0.97 Å", "spin_on_each_atom": {"HSE06": 0.0, "DD-PBE0": 0.0, "r²SCAN": 0.0, "PBEsol": 0.0}, "isotropic_a_MHz": {"HSE06": 0.0, "DD-PBE0": -0.01, "r²SCAN": -0.01, "PBEsol": -0.01}, "axial_b_MHz": {"HSE06": 0.72, "DD-PBE0": 0.7, "r²SCAN": 0.69, "PBEsol": 0.61}, "principal_values_in_HSE06_MHz": [1.43, -0.76, -0.69], "axis_of_b_in_HSE06": "-0.26 0.00 0.96"}, {"nucleus": "¹⁷O", "count": 1, "role": "the one with the most spin in HSE06", "place_Å": "0.61 0.00 -3.30", "neighbours": "2 Ti at 2.06 Å and 1 Mg at 2.18 Å", "spin_on_each_atom": {"HSE06": 0.895, "DD-PBE0": 0.86, "r²SCAN": 0.839, "PBEsol": 0.711}, "spin_in_its_sphere_in_HSE06": {"s": 0.013, "p": 0.708}, "isotropic_a_MHz": {"HSE06": -49.0, "DD-PBE0": -41.8, "r²SCAN": -98.5, "PBEsol": -26.6}, "core's_part_of_a_in_HSE06_MHz": 112, "axial_b_MHz": {"HSE06": -131, "DD-PBE0": -126, "r²SCAN": -124, "PBEsol": -103}, "principal_values_in_HSE06_MHz": [-310, 82.6, 80.7], "axis_of_b_in_HSE06": "0.00 1.00 0.00", "quadrupole_coupling_eQVzz/h_MHz": {"HSE06": -14.8, "DD-PBE0": -14.2, "r²SCAN": -13.8, "PBEsol": -11.1}, "η_in_HSE06": 0.3}, {"nucleus": "¹⁷O", "count": 2, "place_Å": "2.45 -1.87 -3.92", "from_the_nearest_atom_with_the_most_spin_Å": 2.7, "neighbours": "3 Ti at 1.91 to 2.00 Å", "spin_on_each_atom": {"HSE06": 0.036, "DD-PBE0": 0.042, "r²SCAN": 0.047, "PBEsol": 0.064}, "spin_in_its_sphere_in_HSE06": {"s": 0.001, "p": 0.032}, "isotropic_a_MHz": {"HSE06": -9.33, "DD-PBE0": -8.86, "r²SCAN": -11.8, "PBEsol": -7.59}, "core's_part_of_a_in_HSE06_MHz": 5.23, "axial_b_MHz": {"HSE06": -6.34, "DD-PBE0": -7.31, "r²SCAN": -7.98, "PBEsol": -10.1}, "principal_values_in_HSE06_MHz": [-22.0, -3.07, -2.91], "axis_of_b_in_HSE06": "0.88 -0.41 -0.25", "quadrupole_coupling_eQVzz/h_MHz": {"HSE06": -1.17, "DD-PBE0": -1.11, "r²SCAN": -1.01, "PBEsol": -1.09}, "η_in_HSE06": 0.76}, {"nucleus": "¹⁷O", "count": 2, "place_Å": "-1.25 1.87 -3.93", "from_the_nearest_atom_with_the_most_spin_Å": 2.71, "neighbours": "3 Ti at 1.93 to 1.99 Å", "spin_on_each_atom": {"HSE06": 0.035, "DD-PBE0": 0.042, "r²SCAN": 0.046, "PBEsol": 0.063}, "spin_in_its_sphere_in_HSE06": {"s": 0.001, "p": 0.032}, "isotropic_a_MHz": {"HSE06": -9.11, "DD-PBE0": -8.65, "r²SCAN": -11.5, "PBEsol": -7.47}, "core's_part_of_a_in_HSE06_MHz": 5.18, "axial_b_MHz": {"HSE06": -6.27, "DD-PBE0": -7.23, "r²SCAN": -7.9, "PBEsol": -9.93}, "principal_values_in_HSE06_MHz": [-21.7, -2.92, -2.75], "axis_of_b_in_HSE06": "0.88 -0.40 0.25", "quadrupole_coupling_eQVzz/h_MHz": {"HSE06": -1.21, "DD-PBE0": -1.13, "r²SCAN": -1.02, "PBEsol": -1.07}, "η_in_HSE06": 0.73}, {"nucleus": "⁴⁷Ti", "count": 1, "place_Å": "-1.44 0.00 -3.52", "from_the_nearest_atom_with_the_most_spin_Å": 2.06, "neighbours": "6 O at 1.84 to 2.06 Å", "spin_on_each_atom": {"HSE06": -0.023, "DD-PBE0": -0.023, "r²SCAN": -0.025, "PBEsol": -0.023}, "spin_in_its_sphere_in_HSE06": {"s": -0.001, "p": -0.003, "d": -0.022}, "isotropic_a_MHz": {"HSE06": 3.38, "DD-PBE0": 3.07, "r²SCAN": 4.99, "PBEsol": 2.68}, "core's_part_of_a_in_HSE06_MHz": -1.18, "axial_b_MHz": {"HSE06": -0.19, "DD-PBE0": -0.18, "r²SCAN": -0.23, "PBEsol": -0.14}, "principal_values_in_HSE06_MHz": [3.62, 3.5, 3.0], "axis_of_b_in_HSE06": "0.03 0.00 1.00", "quadrupole_coupling_eQVzz/h_MHz": {"HSE06": 16.0, "DD-PBE0": 15.4, "r²SCAN": 15.1, "PBEsol": 13.2}, "η_in_HSE06": 0.54}, {"nucleus": "⁴⁷Ti", "count": 1, "place_Å": "2.66 -0.01 -3.52", "from_the_nearest_atom_with_the_most_spin_Å": 2.06, "neighbours": "6 O at 1.84 to 2.06 Å", "spin_on_each_atom": {"HSE06": -0.022, "DD-PBE0": -0.023, "r²SCAN": -0.025, "PBEsol": -0.022}, "spin_in_its_sphere_in_HSE06": {"s": -0.001, "p": -0.003, "d": -0.022}, "isotropic_a_MHz": {"HSE06": 3.35, "DD-PBE0": 3.06, "r²SCAN": 5.01, "PBEsol": 2.68}, "core's_part_of_a_in_HSE06_MHz": -1.16, "axial_b_MHz": {"HSE06": -0.19, "DD-PBE0": -0.18, "r²SCAN": -0.23, "PBEsol": -0.14}, "principal_values_in_HSE06_MHz": [3.6, 3.48, 2.98], "axis_of_b_in_HSE06": "-0.02 0.00 1.00", "quadrupole_coupling_eQVzz/h_MHz": {"HSE06": 17.1, "DD-PBE0": 16.4, "r²SCAN": 16.1, "PBEsol": 14.2}, "η_in_HSE06": 0.47}], "agreement_between_methods": {"about": "Each is against HSE06. The overlap is 1 − Σ|s − s′|/Σ(|s| + |s′|) over all atoms, and is 1 where their spins are the same. The counts and the mean are over the shells above that have a principal value of 5 MHz or more in HSE06, and the mean is of the changes' sizes, in the principal value whose axis lies nearest to that of HSE06's largest.", "DD-PBE0": {"overlap_of_the_atoms'_spins": 0.97, "shells_with_the_same_sign_of_a": "3 of 3", "same_strongest_shell": true, "mean_change_in_the_largest_principal_value_percent": 6}, "r²SCAN": {"overlap_of_the_atoms'_spins": 0.94, "shells_with_the_same_sign_of_a": "3 of 3", "same_strongest_shell": true, "mean_change_in_the_largest_principal_value_percent": 21}, "PBEsol": {"overlap_of_the_atoms'_spins": 0.83, "shells_with_the_same_sign_of_a": "3 of 3", "same_strongest_shell": true, "mean_change_in_the_largest_principal_value_percent": 26}}, "host_crystal": {"space_group": "I4_1/amd", "primitive_cell_Å": ["-3.7775 0.0000 0.0000", "0.0000 -3.7775 0.0000", "1.8888 1.8888 4.7904"], "supercell_matrix": [[2, -1, 2], [1, -2, -2], [4, 1, 1]], "nearest_image_Å": 12.8}, "run_times": ["a rough start in PBEsol or PBEsol+U, an HSE06 relaxation, and the couplings in HSE06 and then in the three other methods, in VASP (163 atoms): 12,865 s on 16 vCPUs (AMD EPYC)."]}